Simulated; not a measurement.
{"formula": "Zr2Pt9Sn", "space_group": "P4/mmm", "property": "relaxed structure and formation energy", "method": {"name": "r²SCAN", "program": "our DFT code", "known_error": "On alloys and other crystals with few anions or none in our tests, it missed measured formation enthalpies by 0.05 eV per atom and volumes by 1.5% on average. Its competing phases and elements may have used any of our builds. Put on one zero, their energies agreed within 0.13 meV per atom in nine of ten, but about one magnetic run in fifty ended in another state."}, "notes": ["A learned potential took the relaxation's first steps, and DFT finished it. No distortion of lower symmetry was looked for, except any that an order of spins or orbitals brings, so the crystal may be unstable against one.", "The values with spin–orbit coupling rest on a further run, with no atom moved. All the others leave it out. In our tests on six compounds, our DFT code and VASP differed by 0.01 eV per atom on average in the coupling's effect on the formation energy.", "The hull is built from a list of measured and predicted phases of these elements, in the same method. Most of those were relaxed by a learned potential and then loosely by DFT, which in a few left the potential's cell as it was.", "In our tests the cohesive energies of 22 transition metals missed by 0.4 eV per atom on average, and a compound carries its elements' errors in proportion.", "The states at the Fermi level are averaged over about 0.1 eV.", "A label such as Pt1 counts that element's sites, in the structure's order.", "The formation energy is relative to ω-Zr (lower in r²SCAN than its usual form), fcc Pt and grey Sn.", "Our list of phases has no other structure of this formula, so none was compared.", "r²SCAN puts grey tin, the reference for Sn, about 0.1 eV per atom too far below white tin, the metal (against the real difference in Mehl et al., arXiv:2010.07168). So a metal's formation energy can be about 0.1 eV too high for each Sn atom, as our fit to measured intermetallics also finds, with a wide scatter. That changes its energy above the hull only where elemental Sn is a competing phase."], "structure": {"cell": {"a": 4.022, "c": 12.085}, "sites": [["Zr", "2g", 0, 0, 0.3335], ["Pt", "1c", 0.5, 0.5, 0], ["Pt", "2e", 0, 0.5, 0.5], ["Pt", "2h", 0.5, 0.5, 0.334], ["Pt", "4i", 0, 0.5, 0.1702], ["Sn", "1a", 0, 0, 0]], "relaxed_in": "r²SCAN", "before_relaxation": {"source": "a calculated one from the Alexandria database", "space_group": "P4/mmm", "cell": {"a": 4.052, "c": 12.187}, "sites": [["Zr", "2g", 0, 0, 0.3338], ["Pt", "1c", 0.5, 0.5, 0], ["Pt", "2e", 0, 0.5, 0.5], ["Pt", "2h", 0.5, 0.5, 0.3341], ["Pt", "4i", 0, 0.5, 0.1705], ["Sn", "1a", 0, 0, 0]]}}, "values": {"formation_energy_eV_per_atom": -0.882, "energy_above_hull_meV_per_atom": 0, "cohesive_energy_eV_per_atom": 6.36, "band_gap_eV": 0.0, "states_at_fermi_level_per_eV_per_atom": 0.18, "unenhanced_sommerfeld_coefficient_mJ_per_K2_per_mol_of_atoms": 0.43, "density_g_per_cm3": 17.47, "volume_Å3_per_atom": 16.29, "magnetic_order": "none", "formation_energy_with_spin_orbit_eV_per_atom": -0.846, "band_gap_with_spin_orbit_eV": 0.0, "states_at_fermi_level_with_spin_orbit_per_eV_per_atom": 0.16, "dimensions_of_bonding": 3, "is_polar": false, "nearest_neighbours_Å": {"Pt–Pt": 2.82, "Zr–Pt": 2.82, "Pt–Sn": 2.84}, "neighbours": {"Zr": "12 Pt (4 at 2.82, 4 at 2.84 and 4 at 2.85 Å) [cuboctahedron]", "Pt1": "4 Sn at 2.84 Å and 8 Pt at 2.88 Å [cuboctahedron]", "Pt2": "8 Pt at 2.84 Å and 4 Zr at 2.85 Å [cuboctahedron]", "Pt3": "8 Pt (4 at 2.82 and 4 at 2.84 Å) and 4 Zr at 2.84 Å [cuboctahedron]", "Pt4": "2 Zr at 2.82 Å, 8 Pt (2 at 2.82, 4 at 2.84 and 2 at 2.88 Å) and 2 Sn at 2.88 Å [cuboctahedron]", "Sn": "12 Pt (4 at 2.84 and 8 at 2.88 Å) [cuboctahedron]"}, "lowest_mixture_of_other_formulas": [{"formula": "ZrPt6Sn", "space_group": "P4/mmm", "share_of_atoms": 0.667, "formation_energy_eV_per_atom": -0.763, "structure_is_from": "Alexandria"}, {"formula": "ZrPt3", "space_group": "P6_3/mmc", "share_of_atoms": 0.333, "formation_energy_eV_per_atom": -1.119, "structure_is_from": "the Materials Project"}], "energy_above_that_mixture_meV_per_atom": -1}, "notes_on_the_results": {"notes": ["The relaxed crystal is itself among the listed phases, one from Alexandria.", "No lower state came from starting with parallel spins."]}, "run_times": {"relaxation_and_ground_state": ["The learned potential PET-MAD, first guess at the structure, which DFT may not use (12 atoms): 11 s on 4 vCPUs (AMD EPYC).", "Our DFT code, r²SCAN single point, 5 runs (12 atoms): from 10 s (144 k-points, light settings) to 21 s (432 k-points) on 4 vCPUs (AMD EPYC), summing to 86 s.", "Our DFT code, r²SCAN relaxation (12 atoms, 243 k-points, 4 steps): 10 s on 16 vCPUs (AMD EPYC).", "Our DFT code, r²SCAN single point with band energies (12 atoms, 256 k-points, bands at 115 k-points): 12 s on 16 vCPUs (AMD EPYC).", "Our DFT code, r²SCAN single point with density of states (12 atoms, 147 k-points, 1,176-point k-mesh for the density of states): 8 s on 16 vCPUs (AMD EPYC).", "Our DFT code, r²SCAN+SOC single point with density of states (12 atoms, 147 k-points, 1,176-point k-mesh for the density of states): 34 s on 16 vCPUs (AMD EPYC).", "Together these used 24 vCPU-minutes."]}}